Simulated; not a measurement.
{"material": "Ba(110) on BaSO₄(001) (baryte structure)", "family": "metal films on ceramics with which they would react", "design": {"metal": "Ba(110)", "substrate": "BaSO4(001)"}, "interface": "Ba(110) on BaSO₄(001) (baryte structure)", "metal_structure": "bcc", "model": "A clean film on a clean face, at 0 K. It is strained to a common cell with at least six of its atoms to a layer, and never to a smaller one or a multiple of that, even where the two lattices match, so it usually meets the face at many different sites. The work of adhesion is the work to part them, or twice the metal's surface energy if that is less. The contact angle follows from it by the Young–Dupré equation.", "method": "r²SCAN+rVV10 with PAW at 450 eV, in the DFT code. The learned potential PET-MAD searched for the face's reconstruction and the film's placing, and DFT relaxed the lowest that it found, with the ceramic's lower half held and the film's outer layers rigid. There is no dipole correction. Each material's crystal and surface energy, and an insulator's band edges, were calculated once beforehand, and aren't among this design's timed runs.", "check_against_measurements": {"summary": "This method failed its check. On 45 pairs that would react, changes in the work of adhesion were 1.3 J/m² from those of liquid drops, mostly read at second hand, where 0.45 was allowed and predicting none gives 0.94. Under half of the large changes had the right sign. The drops' works were divided by 0.78, for temperature. A real drop lies on the products of its reaction, while this film lies on the unreacted crystal. The angle was not scored, and the height and any barrier are unchecked.", "properties": {}}, "caution": "Some of these results are doubtful; see the notes after them.", "work_of_adhesion_J_per_m2": 0.46, "work_to_part_J_per_m2": 0.46, "work_to_part_before_sides_relax_J_per_m2": 0.64, "work_to_part_by_PET_MAD_J_per_m2": 0.81, "given_back_as_sides_relax_J_per_m2": {"film": 0.13, "ceramic": 0.05}, "contact_angle_degrees": 81, "metal_surface_energy_J_per_m2": 0.4, "ceramic_surface_energy_mean_of_both_faces_J_per_m2": 0.53, "first_layer_above_highest_ceramic_atom_angstrom": 2.44, "first_layer_to_nearest_ceramic_atom": {"Ba–O": {"least_angstrom": 2.67, "mean_angstrom": 3.25, "film_atoms": 8, "film_atoms_near_the_least": 6, "near_means_within_angstrom": 0.35}, "Ba–Ba": {"least_angstrom": 4.14, "mean_angstrom": 4.48, "film_atoms": 8, "film_atoms_near_the_least": 5, "near_means_within_angstrom": 0.35}, "Ba–S": {"least_angstrom": 3.61, "mean_angstrom": 4.26, "film_atoms": 8, "film_atoms_near_the_least": 4, "near_means_within_angstrom": 0.35}}, "in_the_top_angstrom_of_a_cell_of_the_bare_face": "3 O, 1 Ba and 1 S", "area_angstrom2": 143.5, "film_principal_strains": [0.054, -0.0404], "angle_as_laid_between_film_shortest_in_plane_bond_and_face_shortest_repeat_degrees": 15.3, "k_mesh": [3, 2, 1], "electron_barrier_with_HSE06_edges_eV": 1.84, "ceramic_HSE06_gap_on_its_mesh_eV": 8.26, "barrier_range_over_the_middle_atoms_eV": 0.13, "barrier_definition": "The bulk's HSE06 conduction edge, lined up on the electrostatic potential at the slab's middle atoms, less the slab's r²SCAN+rVV10 Fermi level. The range is the span of those atoms' line-ups. That span is between single sites of a thin, relaxed slab, and isn't the mean's error. In 173 test designs the innermost atoms alone moved the mean by at most about 0.25 eV.", "bulk_HSE06_and_r2SCAN_edges_seconds_on_16_CPUs": 94, "crystals": ["BaSO₄ is indexed in Pnma, with a = 8.848 Å, b = 5.408 Å, c = 7.126 Å, as DFT relaxed it. It started from the Crystallography Open Database's entry 8107510, which PET-MAD relaxed first."], "structure_relaxed_by_PET_MAD": {"cell_angstrom": [[-8.848, 0.0, 0.0], [0.0, -16.224, 0.0], [0.0, 0.0, 37.611]], "elements": ["O", "O", "O", "O", "O", "O", "Ba", "Ba", "Ba", "O", "O", "O", "O", "O", "O", "S", "S", "S", "S", "S", "S", "O", "O", "O", "O", "O", "O", "Ba", "Ba", "Ba", "O", "O", "O", "O", "O", "O", "O", "O", "O", "O", "O", "O", "Ba", "Ba", "Ba", "O", "O", "O", "O", "O", "O", "S", "S", "S", "S", "S", "S", "O", "O", "O", "O", "O", "O", "Ba", "Ba", "Ba", "O", "O", "O", "O", "O", "O", "O", "O", "O", "O", "O", "O", "Ba", "Ba", "Ba", "O", "O", "O", "O", "O", "O", "S", "S", "S", "S", "S", "S", "O", "O", "O", "O", "O", "O", "Ba", "Ba", "Ba", "O", "O", "O", "O", "O", "O", "O", "O", "O", "O", "O", "O", "Ba", "Ba", "Ba", "O", "O", "O", "O", "O", "O", "S", "S", "S", "S", "S", "S", "O", "O", "O", "O", "O", "O", "Ba", "Ba", "Ba", "O", "O", "O", "O", "O", "O", "Ba", "Ba", "Ba", "Ba", "Ba", "Ba", "Ba", "Ba", "Ba", "Ba", "Ba", "Ba", "Ba", "Ba", "Ba", "Ba", "Ba", "Ba", "Ba", "Ba", "Ba", "Ba", "Ba", "Ba", "Ba", "Ba", "Ba", "Ba", "Ba", "Ba", "Ba", "Ba"], "positions_angstrom": [[-7.122, -9.705, 5.5], [-7.122, -4.297, 5.5], [-7.122, -15.113, 5.5], [-0.708, -9.938, 5.826], [-0.708, -4.53, 5.826], [-0.708, -15.346, 5.826], [-6.027, -6.941, 6.414], [-6.027, -1.533, 6.414], [-6.027, -12.349, 6.414], [-3.839, -10.748, 6.521], [-3.839, -5.34, 6.521], [-3.839, -16.156, 6.521], [-3.685, -8.31, 6.386], [-3.685, -2.902, 6.386], [-3.685, -13.718, 6.386], [-8.257, -9.703, 6.445], [-8.257, -4.295, 6.445], [-8.257, -15.111, 6.445], [-3.863, -9.478, 7.285], [-3.863, -4.07, 7.285], [-3.863, -14.886, 7.285], [-8.02, -10.789, 7.463], [-8.02, -5.381, 7.463], [-8.02, -16.197, 7.463], [-8.248, -8.393, 7.187], [-8.248, -2.985, 7.187], [-8.248, -13.801, 7.187], [-1.658, -6.74, 7.543], [-1.658, -1.332, 7.543], [-1.658, -12.148, 7.543], [-5.173, -9.342, 7.966], [-5.173, -3.934, 7.966], [-5.173, -14.75, 7.966], [-2.744, -9.494, 8.265], [-2.744, -4.086, 8.265], [-2.744, -14.902, 8.265], [-6.094, -6.755, 9.077], [-6.094, -1.347, 9.077], [-6.094, -12.162, 9.077], [-3.669, -6.796, 9.445], [-3.669, -1.388, 9.445], [-3.669, -12.204, 9.445], [-7.23, -9.484, 9.808], [-7.23, -4.077, 9.808], [-7.23, -14.892, 9.808], [-0.738, -5.544, 10.01], [-0.738, -0.136, 10.01], [-0.738, -10.952, 10.01], [-0.707, -7.947, 10.0], [-0.707, -2.539, 10.0], [-0.707, -13.355, 10.0], [-4.996, -6.772, 10.074], [-4.996, -1.364, 10.074], [-4.996, -12.179, 10.074], [-0.574, -6.747, 10.877], [-0.574, -1.339, 10.877], [-0.574, -12.155, 10.877], [-5.129, -5.561, 10.929], [-5.129, -0.153, 10.929], [-5.129, -10.969, 10.929], [-5.162, -7.97, 10.94], [-5.162, -2.562, 10.94], [-5.162, -13.378, 10.94], [-2.798, -9.446, 11.076], [-2.798, -4.038, 11.076], [-2.798, -14.854, 11.076], [-8.092, -6.733, 11.498], [-8.092, -1.325, 11.498], [-8.092, -12.141, 11.498], [-1.666, -6.76, 11.875], [-1.666, -1.352, 11.875], [-1.666, -12.168, 11.875], [-7.127, -9.428, 12.779], [-7.094, -4.034, 12.854], [-7.145, -14.849, 12.715], [-0.72, -9.4, 13.097], [-0.684, -4.082, 13.151], [-0.738, -14.874, 13.066], [-6.07, -6.746, 13.268], [-6.078, -1.345, 13.274], [-6.08, -12.174, 13.279], [-3.769, -10.637, 13.845], [-3.768, -5.27, 13.802], [-3.757, -16.08, 13.721], [-3.79, -8.22, 13.854], [-3.825, -2.858, 13.902], [-3.782, -13.663, 13.754], [-8.25, -9.438, 13.734], [-8.221, -4.062, 13.81], [-8.257, -14.874, 13.682], [-3.75, -9.432, 14.707], [-3.746, -4.096, 14.707], [-3.784, -14.883, 14.597], [-8.13, -10.656, 14.599], [-8.07, -5.282, 14.679], [-8.102, -16.101, 14.54], [-8.101, -8.249, 14.652], [-8.115, -2.874, 14.72], [-8.123, -13.692, 14.596], [-1.553, -6.742, 14.556], [-1.59, -1.34, 14.576], [-1.585, -12.187, 14.594], [-4.877, -9.447, 15.663], [-4.833, -4.178, 15.703], [-4.961, -14.915, 15.485], [-2.468, -9.417, 15.487], [-2.439, -4.102, 15.449], [-2.541, -14.878, 15.433], [-6.167, -6.796, 16.836], [-6.102, -1.472, 16.58], [-6.242, -12.182, 16.432], [-3.752, -6.927, 17.31], [-3.682, -1.48, 17.033], [-3.81, -12.187, 16.843], [-7.234, -9.459, 16.946], [-7.175, -4.152, 17.073], [-7.232, -15.037, 16.888], [-0.669, -5.776, 17.512], [-0.704, -0.456, 17.155], [-0.624, -11.024, 17.4], [-0.503, -8.025, 18.45], [-0.491, -2.652, 18.214], [-0.571, -13.448, 17.505], [-5.116, -6.816, 17.886], [-5.042, -1.433, 17.612], [-5.162, -12.21, 17.431], [-0.538, -6.574, 18.766], [-0.508, -1.181, 18.44], [-0.613, -12.201, 18.309], [-5.202, -5.558, 18.682], [-5.186, -0.157, 18.399], [-5.32, -11.025, 18.352], [-5.362, -8.02, 18.758], [-5.228, -2.587, 18.548], [-5.309, -13.438, 18.289], [-2.994, -9.597, 18.09], [-2.928, -4.144, 18.015], [-2.938, -14.87, 18.058], [-8.134, -6.168, 19.479], [-8.08, -0.726, 19.046], [-8.324, -12.131, 19.257], [-1.704, -6.254, 19.658], [-1.652, -0.827, 19.332], [-1.898, -12.189, 19.085], [-6.853, -8.029, 21.19], [-11.312, -7.773, 21.873], [-10.146, -11.979, 21.633], [-10.486, -16.622, 21.904], [-8.855, -20.652, 21.694], [-5.883, -12.349, 20.795], [-15.039, -16.795, 20.974], [-13.339, -20.411, 21.979], [-5.981, -6.245, 25.131], [-10.382, -6.105, 25.36], [-9.0, -10.035, 25.135], [-8.123, -14.252, 24.853], [-7.09, -18.357, 25.053], [-13.477, -10.236, 24.875], [-12.697, -14.382, 24.786], [-11.482, -18.469, 25.316], [-7.584, -8.196, 28.569], [-12.007, -8.196, 28.569], [-10.901, -12.252, 28.569], [-9.795, -16.308, 28.569], [-8.689, -20.364, 28.569], [-6.478, -12.252, 28.569], [-14.219, -16.308, 28.569], [-13.113, -20.364, 28.569], [-5.924, -6.168, 32.111], [-10.348, -6.168, 32.111], [-9.242, -10.224, 32.111], [-8.136, -14.28, 32.111], [-7.03, -18.336, 32.111], [-13.666, -10.224, 32.111], [-12.56, -14.28, 32.111], [-11.454, -18.336, 32.111]]}, "structure_relaxed_by_DFT": {"cell_angstrom": [[-8.848, 0.0, 0.0], [0.0, -16.224, 0.0], [0.0, 0.0, 37.611]], "elements": ["O", "O", "O", "O", "O", "O", "Ba", "Ba", "Ba", "O", "O", "O", "O", "O", "O", "S", "S", "S", "S", "S", "S", "O", "O", "O", "O", "O", "O", "Ba", "Ba", "Ba", "O", "O", "O", "O", "O", "O", "O", "O", "O", "O", "O", "O", "Ba", "Ba", "Ba", "O", "O", "O", "O", "O", "O", "S", "S", "S", "S", "S", "S", "O", "O", "O", "O", "O", "O", "Ba", "Ba", "Ba", "O", "O", "O", "O", "O", "O", "O", "O", "O", "O", "O", "O", "Ba", "Ba", "Ba", "O", "O", "O", "O", "O", "O", "S", "S", "S", "S", "S", "S", "O", "O", "O", "O", "O", "O", "Ba", "Ba", "Ba", "O", "O", "O", "O", "O", "O", "O", "O", "O", "O", "O", "O", "Ba", "Ba", "Ba", "O", "O", "O", "O", "O", "O", "S", "S", "S", "S", "S", "S", "O", "O", "O", "O", "O", "O", "Ba", "Ba", "Ba", "O", "O", "O", "O", "O", "O", "Ba", "Ba", "Ba", "Ba", "Ba", "Ba", "Ba", "Ba", "Ba", "Ba", "Ba", "Ba", "Ba", "Ba", "Ba", "Ba", "Ba", "Ba", "Ba", "Ba", "Ba", "Ba", "Ba", "Ba", "Ba", "Ba", "Ba", "Ba", "Ba", "Ba", "Ba", "Ba"], "positions_angstrom": [[-7.122, -9.705, 5.5], [-7.122, -4.297, 5.5], [-7.122, -15.113, 5.5], [-0.708, -9.938, 5.826], [-0.708, -4.53, 5.826], [-0.708, -15.346, 5.826], [-6.027, -6.941, 6.414], [-6.027, -1.533, 6.414], [-6.027, -12.349, 6.414], [-3.839, -10.748, 6.521], [-3.839, -5.34, 6.521], [-3.839, -16.156, 6.521], [-3.685, -8.31, 6.386], [-3.685, -2.902, 6.386], [-3.685, -13.718, 6.386], [-8.257, -9.703, 6.445], [-8.257, -4.295, 6.445], [-8.257, -15.111, 6.445], [-3.863, -9.478, 7.285], [-3.863, -4.07, 7.285], [-3.863, -14.886, 7.285], [-8.02, -10.789, 7.463], [-8.02, -5.381, 7.463], [-8.02, -16.197, 7.463], [-8.248, -8.393, 7.187], [-8.248, -2.985, 7.187], [-8.248, -13.801, 7.187], [-1.658, -6.74, 7.543], [-1.658, -1.332, 7.543], [-1.658, -12.148, 7.543], [-5.173, -9.342, 7.966], [-5.173, -3.934, 7.966], [-5.173, -14.75, 7.966], [-2.744, -9.494, 8.265], [-2.744, -4.086, 8.265], [-2.744, -14.902, 8.265], [-6.094, -6.755, 9.077], [-6.094, -1.347, 9.077], [-6.094, -12.162, 9.077], [-3.669, -6.796, 9.445], [-3.669, -1.388, 9.445], [-3.669, -12.204, 9.445], [-7.23, -9.484, 9.808], [-7.23, -4.077, 9.808], [-7.23, -14.892, 9.808], [-0.738, -5.544, 10.01], [-0.738, -0.136, 10.01], [-0.738, -10.952, 10.01], [-0.707, -7.947, 10.0], [-0.707, -2.539, 10.0], [-0.707, -13.355, 10.0], [-4.996, -6.772, 10.074], [-4.996, -1.364, 10.074], [-4.996, -12.179, 10.074], [-0.574, -6.747, 10.877], [-0.574, -1.339, 10.877], [-0.574, -12.155, 10.877], [-5.129, -5.561, 10.929], [-5.129, -0.153, 10.929], [-5.129, -10.969, 10.929], [-5.162, -7.97, 10.94], [-5.162, -2.562, 10.94], [-5.162, -13.378, 10.94], [-2.798, -9.446, 11.076], [-2.798, -4.038, 11.076], [-2.798, -14.854, 11.076], [-8.092, -6.733, 11.498], [-8.092, -1.325, 11.498], [-8.092, -12.141, 11.498], [-1.666, -6.76, 11.875], [-1.666, -1.352, 11.875], [-1.666, -12.168, 11.875], [-7.142, -9.444, 12.618], [-7.234, -4.045, 12.638], [-7.157, -14.868, 12.604], [-0.727, -9.474, 12.907], [-0.8, -4.056, 13.069], [-0.74, -14.868, 12.925], [-6.064, -6.738, 13.404], [-6.065, -1.366, 13.397], [-6.06, -12.164, 13.372], [-3.735, -10.655, 13.529], [-3.718, -5.246, 13.596], [-3.726, -16.071, 13.567], [-3.721, -8.245, 13.561], [-3.708, -2.839, 13.611], [-3.724, -13.659, 13.528], [-8.271, -9.455, 13.575], [-8.301, -4.05, 13.662], [-8.273, -14.868, 13.575], [-3.828, -9.46, 14.414], [-3.888, -4.047, 14.466], [-3.842, -14.852, 14.413], [-8.136, -10.655, 14.452], [-8.134, -5.251, 14.531], [-8.142, -16.07, 14.449], [-8.163, -8.25, 14.449], [-8.143, -2.846, 14.53], [-8.143, -13.664, 14.446], [-1.644, -6.723, 14.689], [-1.638, -1.352, 14.691], [-1.637, -12.154, 14.625], [-5.114, -9.466, 15.126], [-5.244, -4.045, 15.034], [-5.142, -14.834, 15.096], [-2.671, -9.486, 15.342], [-2.835, -4.06, 15.508], [-2.707, -14.832, 15.366], [-6.104, -6.789, 16.229], [-6.052, -1.3, 16.207], [-6.102, -12.154, 16.175], [-3.689, -6.99, 16.602], [-3.636, -1.242, 16.638], [-3.692, -12.137, 16.615], [-7.252, -9.443, 16.895], [-7.18, -4.057, 17.026], [-7.236, -14.848, 16.894], [-0.744, -5.529, 17.244], [-0.716, -0.097, 17.054], [-0.732, -10.931, 17.055], [-0.708, -7.938, 17.138], [-0.66, -2.501, 17.28], [-0.713, -13.339, 17.046], [-5.008, -6.791, 17.232], [-4.985, -1.294, 17.235], [-5.043, -12.144, 17.207], [-0.576, -6.771, 18.059], [-0.508, -1.216, 18.026], [-0.546, -12.136, 17.914], [-5.033, -5.507, 17.967], [-5.165, -0.083, 18.098], [-5.214, -10.939, 18.069], [-5.246, -7.923, 18.181], [-5.115, -2.507, 18.078], [-5.197, -13.348, 18.074], [-2.879, -9.465, 18.07], [-2.798, -3.968, 18.332], [-2.833, -14.794, 18.101], [-8.087, -6.772, 18.668], [-8.008, -1.118, 18.599], [-8.049, -12.13, 18.495], [-1.672, -6.836, 19.053], [-1.58, -1.134, 19.046], [-1.632, -12.15, 18.923], [-6.481, -7.674, 20.827], [-10.919, -7.618, 21.686], [-10.443, -12.093, 21.592], [-10.383, -16.632, 21.683], [-8.554, -20.336, 22.218], [-6.154, -12.167, 20.644], [-14.963, -16.711, 20.764], [-13.046, -20.205, 22.506], [-5.81, -6.227, 25.26], [-10.16, -6.066, 25.372], [-8.621, -9.966, 24.859], [-8.15, -14.219, 24.809], [-6.821, -18.153, 25.196], [-13.167, -10.112, 24.727], [-12.712, -14.341, 24.745], [-11.199, -18.242, 25.418], [-7.374, -8.115, 28.584], [-11.797, -8.115, 28.584], [-10.692, -12.171, 28.584], [-9.586, -16.227, 28.584], [-8.48, -20.283, 28.584], [-6.268, -12.171, 28.584], [-14.009, -16.227, 28.584], [-12.903, -20.283, 28.584], [-5.715, -6.087, 32.126], [-10.138, -6.087, 32.126], [-9.032, -10.143, 32.126], [-7.926, -14.199, 32.126], [-6.82, -18.255, 32.126], [-13.456, -10.143, 32.126], [-12.35, -14.199, 32.126], [-11.244, -18.255, 32.126]]}, "notes_on_the_results": {"warnings": ["The first layer's atoms have moved sideways against one another by 0.7 Å in rms, so that layer has turned or rearranged under the rest of the film, and the results are for that structure. In PET-MAD this placing takes 0.81 J/m² to part, against a median of 0.81 for all 16.", "By PET-MAD's energies of known phases, these two would react, by 1.25 eV an atom. This is their contact before any new phase has grown."]}, "run_times": ["search of a film's placings with PET-MAD (176 atoms): 291 s on 16 vCPUs (Intel Xeon).", "r²SCAN+rVV10 relaxation of a slab, 6 runs (32 to 176 atoms): 35 to 4,831 s each on 16 vCPUs (AMD EPYC, Intel Xeon).", "r²SCAN+rVV10 levels of a slab (176 atoms): 297 s on 16 vCPUs (Intel Xeon)."]}